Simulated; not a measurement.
{"formula": "MgInGa", "space_group": "F-43m", "property": "optical response and colour of a metal", "method": {"name": "r²SCAN", "program": "dft", "known_error": "In our tests on 21 metals, its reflectance near 633 nm missed the measured one by 4 percentage points in the median, but by 19 to 28 in copper, TiN and AuAl₂, and in an earlier test by 38 in VN."}, "notes": ["The spectrum is that of independent particles, without local fields or spin–orbit coupling. The free electrons' damping isn't calculated, but taken as 0.1 eV. The transitions between bands are smeared by 0.1 eV, and their lifetimes, which would smooth peaks and dips, are left out.", "A reflectance is a flat surface's at normal incidence, and the colour is that of its mirror reflection in daylight. They and ε are means over polarisations. The film is free-standing and has that mean ε, and the sunlight is AM1.5G. The sphere is far smaller than the wavelength, and a value for a range is a mean over photon energy. The dip is the lowest clear local minimum from 390 to 750 nm, and its place is only rough.", "The lowest plasmon is taken as the first energy at which ε₁ rises through zero with an ε₂ under 2, or under 5 if that zero is sharp. The strongest peak of energy loss can lie far higher. Over 8 eV ε₁ often grazes zero, so the plasmon can be many eV wide, and another zero could have counted. Its energy hasn't been tested against measurement."], "structure": {"cell": {"a": 6.47}, "sites": [["Mg", "4a", 0, 0, 0], ["In", "4b", 0.5, 0.5, 0.5], ["Ga", "4c", 0.25, 0.25, 0.25]], "relaxed_in": "r²SCAN", "starting_structure": "a calculated one from the Alexandria database"}, "values": {"unscreened_plasma_energy_of_free_electrons_eV": 4.53, "lowest_plasmon_eV": 12.29, "interband_onset_eV": null, "reflectance_percent": {"450 nm": 73, "550 nm": 67, "633 nm": 56, "650 nm": 55}, "permittivity_at_633_nm": {"ε1": 19, "ε2": 31}, "dip_in_reflectance": {"wavelength_nm": 420, "reflectance_percent": 67}, "interband_ε2": {"0.5 eV": 12, "0.75 eV": 5.1, "1 eV": 34, "1.25 eV": 28, "1.5 eV": 27, "2 eV": 32, "3 eV": 22, "5 eV": 3.0}, "colour_CIELAB": {"L*": 85, "a*": -8, "b*": -6, "C*": 10}, "sunlight_absorbed_by_an_opaque_piece_percent": 39, "daylight_through_a_10_nm_film_percent": 7, "absorption_of_a_small_sphere_in_water_um2_per_um3": {"400 to 700 nm": 6.7, "700 to 1350 nm": 3.7}, "mean_interband_ε2_from_800_to_2500_nm": 21}, "ground_state": {"method": "r²SCAN", "program": "dft", "energy_above_hull_meV_per_atom": 0, "magnetic_order": "none"}, "notes_on_the_results": {"notes": ["The mean ε₁ first rises through zero at 0.72 eV, but with an ε₂ of 9.5 that is too damped to count as a plasmon. The lowest zero that is sharp, or has little loss, is the plasmon at 12.29 eV.", "Up to 8 eV, the mean ε₂ of the transitions between bands has a local peak of 68 at 2.3 eV. It is already over 1 at 0.3 eV, the lowest energy that is looked at, so no onset is given. A clear window, in which it stays under 1 just above the plasmon, is looked for only where the plasmon lies under 5 eV.", "Between 0.5 and 5 eV, a small sphere of it in water absorbs with its most prominent peak at 0.71 eV, where its cross-section for each volume is 7.7 μm² per μm³ and ε is −2.6 + 9.8i. By 5 eV that cross-section has risen further, to 80. The sphere's plasmon needs ε₁ near −3.5 and a small ε₂."]}, "run_times": {"this_property": ["r²SCAN single point with independent-particle optics (3 atoms, 1,024 k-points, 39 bands, k·p interpolation between the k-points): 21 s on 4 vCPUs (AMD EPYC)."]}}